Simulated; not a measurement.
{"series": "Ions by the loss of Et from MEtCl3, in the gas", "what_changes": "the central atom, M", "about": "These values are gathered from the members' own records, and the series may have further members that aren't given here. A pair of members is compared in the methods that have both. The methods disagree on it if two put it in opposite orders, each by more than any stated margin, and it's otherwise too close to tell if one is within that margin. Signs are counted likewise. A percentage is null where the mean size is within the margin. Agreement between methods doesn't show that they're right.", "quantities": [{"quantity": "the threshold at 0 K of dissociative attachment, with the electron on what is lost, in eV", "methods_and_checks": ["A threshold is the least energy that an electron has to bring for the parts at rest, with no barrier or resonance calculated, and a negative one means that the step gives out energy. Single points in PySCF, in a triple-zeta basis with diffuse functions (quadruple zeta for CCSD(T)), on ωB97X-D3(BJ) structures, with a shared spin–orbit shift and, unless the value is vertical, zero-point energy. A member may never have been made. Each ion has the lowest form that any start reached. Other isomers weren't searched for, and may lie lower. Thresholds of attachment aren't checked against measurements."], "members": [{"member": "e⁻ + TiEtCl3 → TiCl3 + C2H5⁻", "ωB97M-V": 2.23, "PBE0-D3(BJ)": 2.42, "r²SCAN-D4": 2.6, "B2GP-PLYP-D3(BJ)": 2.58, "CCSD(T)": 2.53}, {"member": "e⁻ + ZrEtCl3 → ZrCl3 + C2H5⁻", "ωB97M-V": 3.04, "PBE0-D3(BJ)": 3.14, "r²SCAN-D4": 3.08, "B2GP-PLYP-D3(BJ)": 3.19, "CCSD(T)": 3.07}, {"member": "e⁻ + HfEtCl3 → HfCl3 + C2H5⁻", "ωB97M-V": 3.44, "PBE0-D3(BJ)": 3.48, "r²SCAN-D4": 3.41, "B2GP-PLYP-D3(BJ)": 3.53, "CCSD(T)": 3.39}, {"member": "e⁻ + VEtCl3 → VCl3 + C2H5⁻", "note": "In the reference determinant of B2GP-PLYP-D3(BJ), VEtCl3 is a mixture of spins (⟨S²⟩ is 0.95, against 0.75 for a pure doublet), which makes B2GP-PLYP-D3(BJ) less sure.", "ωB97M-V": 1.83, "PBE0-D3(BJ)": 2.02, "r²SCAN-D4": 2.26, "B2GP-PLYP-D3(BJ)": 2.01, "CCSD(T)": 2.13}, {"member": "e⁻ + TaEtCl3 → TaCl3 + C2H5⁻", "note": "The methods disagree on the spin of TaCl3: the triplet is lower in PBE0-D3(BJ), by up to 0.03 eV. The relaxed TaCl3 is taken as the singlet in every method. In ωB97M-V, TaCl3 is a mixture of spins (⟨S²⟩ is 0.43, against 0.00 for a pure singlet), and no energy is corrected for that.", "ωB97M-V": 2.89, "PBE0-D3(BJ)": 3.11, "r²SCAN-D4": 3.01, "B2GP-PLYP-D3(BJ)": 3.09, "CCSD(T)": 2.88}, {"member": "e⁻ + MoEtCl3 → MoCl3 + C2H5⁻", "ωB97M-V": 2.37, "PBE0-D3(BJ)": 2.56, "r²SCAN-D4": 2.64, "B2GP-PLYP-D3(BJ)": 2.63, "CCSD(T)": 2.43}, {"member": "e⁻ + SiEtCl3 → SiCl3 + C2H5⁻", "ωB97M-V": 4.17, "PBE0-D3(BJ)": 4.08, "r²SCAN-D4": 3.94, "B2GP-PLYP-D3(BJ)": 4.14, "CCSD(T)": 4.13}, {"member": "e⁻ + GeEtCl3 → GeCl3 + C2H5⁻", "ωB97M-V": 3.48, "PBE0-D3(BJ)": 3.51, "r²SCAN-D4": 3.37, "B2GP-PLYP-D3(BJ)": 3.6, "CCSD(T)": 3.58}, {"member": "e⁻ + SnEtCl3 → SnCl3 + C2H5⁻", "ωB97M-V": 3.02, "PBE0-D3(BJ)": 3.04, "r²SCAN-D4": 2.89, "B2GP-PLYP-D3(BJ)": 3.1, "CCSD(T)": 3.08}], "agreement": {"margin": 0.05, "all methods": {"on_each_member's_sign": {"agree": 9, "disagree": 0}, "on_each_pair's_order": {"agree": 31, "disagree": 2, "too_close_to_tell": 3}}, "PBE0-D3(BJ) against ωB97M-V": {"on_each_member's_sign": {"agree": 9, "disagree": 0}, "on_each_pair's_order": {"agree": 32, "disagree": 1, "too_close_to_tell": 3}, "mean_difference": 0.0989, "mean_absolute_difference_as_percent_of_the_mean_size": 4.0, "mean_absolute_difference_in_changes_between_members_as_percent_of_their_mean_size": 14.4}, "r²SCAN-D4 against ωB97M-V": {"on_each_member's_sign": {"agree": 9, "disagree": 0}, "on_each_pair's_order": {"agree": 32, "disagree": 1, "too_close_to_tell": 3}, "mean_difference": 0.0811, "mean_absolute_difference_as_percent_of_the_mean_size": 6.5, "mean_absolute_difference_in_changes_between_members_as_percent_of_their_mean_size": 32.8}, "B2GP-PLYP-D3(BJ) against ωB97M-V": {"on_each_member's_sign": {"agree": 9, "disagree": 0}, "on_each_pair's_order": {"agree": 32, "disagree": 0, "too_close_to_tell": 4}, "mean_difference": 0.156, "mean_absolute_difference_as_percent_of_the_mean_size": 5.5, "mean_absolute_difference_in_changes_between_members_as_percent_of_their_mean_size": 15.2}, "CCSD(T) against ωB97M-V": {"on_each_member's_sign": {"agree": 9, "disagree": 0}, "on_each_pair's_order": {"agree": 33, "disagree": 1, "too_close_to_tell": 2}, "mean_difference": 0.0833, "mean_absolute_difference_as_percent_of_the_mean_size": 3.6, "mean_absolute_difference_in_changes_between_members_as_percent_of_their_mean_size": 17.3}}}, {"quantity": "the threshold at 0 K of dissociative ionisation, in eV", "methods_and_checks": ["A threshold is the least energy that an electron has to bring for the parts at rest, with no barrier or resonance calculated, and a negative one means that the step gives out energy. Single points in PySCF, in a triple-zeta basis with diffuse functions (quadruple zeta for CCSD(T)), on ωB97X-D3(BJ) structures, with a shared spin–orbit shift and, unless the value is vertical, zero-point energy. A member may never have been made. Each ion has the lowest form that any start reached. Other isomers weren't searched for, and may lie lower. The check that follows covers only the members that are marked as within it. On 16 measured thresholds of dissociative ionisation (of halomethanes, three hydrides and three carbonyls), ωB97M-V is off by a mean of 0.25 eV (2.1%), which passes the limit of 3% that was set beforehand, as do its trends."], "members": [{"member": "e⁻ + TiEtCl3 → TiCl3⁺ + C2H5 + 2 e⁻", "ωB97M-V": 11.16, "PBE0-D3(BJ)": 11.01, "r²SCAN-D4": 10.83, "B2GP-PLYP-D3(BJ)": 11.0, "CCSD(T)": 11.16}, {"member": "e⁻ + ZrEtCl3 → ZrCl3⁺ + C2H5 + 2 e⁻", "ωB97M-V": 10.69, "PBE0-D3(BJ)": 10.56, "r²SCAN-D4": 10.41, "B2GP-PLYP-D3(BJ)": 10.68, "CCSD(T)": 10.73}, {"member": "e⁻ + HfEtCl3 → HfCl3⁺ + C2H5 + 2 e⁻", "ωB97M-V": 10.97, "PBE0-D3(BJ)": 10.84, "r²SCAN-D4": 10.75, "B2GP-PLYP-D3(BJ)": 10.95, "CCSD(T)": 10.96}, {"member": "e⁻ + TaEtCl3 → TaCl3⁺ + C2H5 + 2 e⁻", "ωB97M-V": 10.34, "PBE0-D3(BJ)": 10.24, "r²SCAN-D4": 10.06, "B2GP-PLYP-D3(BJ)": 10.25, "CCSD(T)": 10.25}, {"member": "e⁻ + MoEtCl3 → MoCl3⁺ + C2H5 + 2 e⁻", "ωB97M-V": 11.23, "PBE0-D3(BJ)": 11.14, "r²SCAN-D4": 10.97, "B2GP-PLYP-D3(BJ)": 11.15, "CCSD(T)": 11.19}, {"member": "e⁻ + SiEtCl3 → SiCl3⁺ + C2H5 + 2 e⁻", "ωB97M-V": 11.68, "PBE0-D3(BJ)": 11.65, "r²SCAN-D4": 11.47, "B2GP-PLYP-D3(BJ)": 11.64, "CCSD(T)": 11.73}, {"member": "e⁻ + GeEtCl3 → GeCl3⁺ + C2H5 + 2 e⁻", "ωB97M-V": 11.72, "PBE0-D3(BJ)": 11.65, "r²SCAN-D4": 11.53, "B2GP-PLYP-D3(BJ)": 11.72, "CCSD(T)": 11.79}, {"member": "e⁻ + SnEtCl3 → SnCl3⁺ + C2H5 + 2 e⁻", "ωB97M-V": 11.45, "PBE0-D3(BJ)": 11.35, "r²SCAN-D4": 11.23, "B2GP-PLYP-D3(BJ)": 11.44, "CCSD(T)": 11.5}], "agreement": {"margin": 0.05, "all methods": {"on_each_member's_sign": {"agree": 8, "disagree": 0}, "on_each_pair's_order": {"agree": 25, "disagree": 0, "too_close_to_tell": 3}}, "PBE0-D3(BJ) against ωB97M-V": {"on_each_member's_sign": {"agree": 8, "disagree": 0}, "on_each_pair's_order": {"agree": 27, "disagree": 0, "too_close_to_tell": 1}, "mean_difference": -0.1, "mean_absolute_difference_as_percent_of_the_mean_size": 0.9, "mean_absolute_difference_in_changes_between_members_as_percent_of_their_mean_size": 7.8}, "r²SCAN-D4 against ωB97M-V": {"on_each_member's_sign": {"agree": 8, "disagree": 0}, "on_each_pair's_order": {"agree": 27, "disagree": 0, "too_close_to_tell": 1}, "mean_difference": -0.249, "mean_absolute_difference_as_percent_of_the_mean_size": 2.2, "mean_absolute_difference_in_changes_between_members_as_percent_of_their_mean_size": 9.6}, "B2GP-PLYP-D3(BJ) against ωB97M-V": {"on_each_member's_sign": {"agree": 8, "disagree": 0}, "on_each_pair's_order": {"agree": 26, "disagree": 0, "too_close_to_tell": 2}, "mean_difference": -0.0513, "mean_absolute_difference_as_percent_of_the_mean_size": 0.5, "mean_absolute_difference_in_changes_between_members_as_percent_of_their_mean_size": 10.9}, "CCSD(T) against ωB97M-V": {"on_each_member's_sign": {"agree": 8, "disagree": 0}, "on_each_pair's_order": {"agree": 26, "disagree": 0, "too_close_to_tell": 2}, "mean_difference": 0.00875, "mean_absolute_difference_as_percent_of_the_mean_size": 0.4, "mean_absolute_difference_in_changes_between_members_as_percent_of_their_mean_size": 11.1}}}, {"quantity": "the threshold at 0 K of dissociative attachment, with the electron on what remains, in eV", "methods_and_checks": ["A threshold is the least energy that an electron has to bring for the parts at rest, with no barrier or resonance calculated, and a negative one means that the step gives out energy. Single points in PySCF, in a triple-zeta basis with diffuse functions (quadruple zeta for CCSD(T)), on ωB97X-D3(BJ) structures, with a shared spin–orbit shift and, unless the value is vertical, zero-point energy. A member may never have been made. Each ion has the lowest form that any start reached. Other isomers weren't searched for, and may lie lower. Thresholds of attachment aren't checked against measurements."], "members": [{"member": "e⁻ + TiEtCl3 → TiCl3⁻ + C2H5", "note": "ωB97M-V is 0.54 eV from CCSD(T) for this value, so the main value is unsure. CCSD(T) is unsure, since its triples move it by 0.80 eV for this value.", "ωB97M-V": -0.19, "PBE0-D3(BJ)": 0.0, "r²SCAN-D4": 0.32, "B2GP-PLYP-D3(BJ)": 0.24, "CCSD(T)": 0.35}, {"member": "e⁻ + ZrEtCl3 → ZrCl3⁻ + C2H5", "note": "The methods disagree on the spin of ZrCl3⁻: the triplet is lower in PBE0-D3(BJ), by up to 0.02 eV. The relaxed ZrCl3⁻ is taken as the singlet in every method. In the reference determinant of B2GP-PLYP-D3(BJ), ZrCl3⁻ is a mixture of spins (⟨S²⟩ is 0.62, against 0.00 for a pure singlet), which makes B2GP-PLYP-D3(BJ) less sure.", "ωB97M-V": 1.38, "PBE0-D3(BJ)": 1.46, "r²SCAN-D4": 1.36, "B2GP-PLYP-D3(BJ)": 1.55, "CCSD(T)": 1.39}, {"member": "e⁻ + HfEtCl3 → HfCl3⁻ + C2H5", "ωB97M-V": 1.86, "PBE0-D3(BJ)": 1.9, "r²SCAN-D4": 1.87, "B2GP-PLYP-D3(BJ)": 1.86, "CCSD(T)": 1.72}, {"member": "e⁻ + TaEtCl3 → TaCl3⁻ + C2H5", "note": "The doublet of TaCl3⁻ lies too close to its quartet to be sure of its spin.", "ωB97M-V": 1.38, "PBE0-D3(BJ)": 1.31, "r²SCAN-D4": 1.29, "B2GP-PLYP-D3(BJ)": 1.51, "CCSD(T)": 1.35}, {"member": "e⁻ + MoEtCl3 → MoCl3⁻ + C2H5", "ωB97M-V": -0.39, "PBE0-D3(BJ)": -0.23, "r²SCAN-D4": -0.11, "B2GP-PLYP-D3(BJ)": -0.11, "CCSD(T)": -0.28}, {"member": "e⁻ + SiEtCl3 → SiCl3⁻ + C2H5", "ωB97M-V": 0.9, "PBE0-D3(BJ)": 0.9, "r²SCAN-D4": 0.81, "B2GP-PLYP-D3(BJ)": 0.96, "CCSD(T)": 0.99}, {"member": "e⁻ + GeEtCl3 → GeCl3⁻ + C2H5", "ωB97M-V": -0.64, "PBE0-D3(BJ)": -0.61, "r²SCAN-D4": -0.78, "B2GP-PLYP-D3(BJ)": -0.55, "CCSD(T)": -0.49}, {"member": "e⁻ + SnEtCl3 → SnCl3⁻ + C2H5", "ωB97M-V": -1.32, "PBE0-D3(BJ)": -1.34, "r²SCAN-D4": -1.52, "B2GP-PLYP-D3(BJ)": -1.37, "CCSD(T)": -1.27}], "agreement": {"margin": 0.05, "all methods": {"on_each_member's_sign": {"agree": 7, "disagree": 1}, "on_each_pair's_order": {"agree": 27, "disagree": 0, "too_close_to_tell": 1}}, "PBE0-D3(BJ) against ωB97M-V": {"on_each_member's_sign": {"agree": 7, "disagree": 0, "too_close_to_tell": 1}, "on_each_pair's_order": {"agree": 27, "disagree": 0, "too_close_to_tell": 1}, "mean_difference": 0.0513, "mean_absolute_difference_as_percent_of_the_mean_size": 7.3, "mean_absolute_difference_in_changes_between_members_as_percent_of_their_mean_size": 7.7}, "r²SCAN-D4 against ωB97M-V": {"on_each_member's_sign": {"agree": 7, "disagree": 1}, "on_each_pair's_order": {"agree": 27, "disagree": 0, "too_close_to_tell": 1}, "mean_difference": 0.0325, "mean_absolute_difference_as_percent_of_the_mean_size": 16.6, "mean_absolute_difference_in_changes_between_members_as_percent_of_their_mean_size": 19.2}, "B2GP-PLYP-D3(BJ) against ωB97M-V": {"on_each_member's_sign": {"agree": 7, "disagree": 1}, "on_each_pair's_order": {"agree": 27, "disagree": 0, "too_close_to_tell": 1}, "mean_difference": 0.139, "mean_absolute_difference_as_percent_of_the_mean_size": 15.0, "mean_absolute_difference_in_changes_between_members_as_percent_of_their_mean_size": 13.2}, "CCSD(T) against ωB97M-V": {"on_each_member's_sign": {"agree": 7, "disagree": 1}, "on_each_pair's_order": {"agree": 27, "disagree": 0, "too_close_to_tell": 1}, "mean_difference": 0.0975, "mean_absolute_difference_as_percent_of_the_mean_size": 13.9, "mean_absolute_difference_in_changes_between_members_as_percent_of_their_mean_size": 15.5}}}]}